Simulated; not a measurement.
{"formula": "LiCuPaS3", "space_group": "P2_1/m", "property": "refractive index and optical absorption", "method": {"name": "r²SCAN by independent particles, moved to HSE06's gap, without excitons, local fields, phonons or spin–orbit coupling", "program": "dft", "known_error": "We have no test on magnets, and in our tests on 54 other crystals with direct gaps over 1.2 eV, it missed the refractive index measured below the gap by 3% on average."}, "notes": ["Spin–orbit coupling, which is left out, splits a partly filled f shell, and may change the gap and this spectrum markedly.", "The onsets share the error of HSE06's gap. We have no test on such magnets, and in our tests on four magnetic dioxides of actinides HSE06 missed the measured gap by 0.3 eV on average.", "The remaining notes are on the crystal's structure and ground state.", "Few compounds of Pa have been made, so a missing competing phase is likelier than usual.", "A partly filled 5f shell has several states in r²SCAN, and a calculation can end in one that is up to 0.1 eV per atom above the lowest, with another gap and another ranking of the magnetic orders.", "r²SCAN puts the filled 5f levels of protactinium too high and the empty ones too low, so the real gap may be much wider than r²SCAN's.", "The ground state's two gaps alone don't show whether spin–orbit coupling has inverted the bands.", "r²SCAN can choose the wrong magnetic order, or give one to a crystal that really has none."], "caution": "Some of these results are doubtful; see the notes after them.", "structure": {"cell": {"a": 7.742, "b": 3.675, "c": 8.226, "beta": 103.5}, "sites": [["Li", "2e", 0.1443, 0.25, 0.1504], ["Cu", "2e", 0.5911, 0.25, 0.5902], ["Pa", "2e", 0.6874, 0.25, 0.2289], ["S", "2e", 0.0816, 0.25, 0.8369], ["S", "2e", 0.2685, 0.25, 0.4956], ["S", "2e", 0.5916, 0.25, 0.867]], "relaxed_in": "r²SCAN", "starting_structure": "a calculated one from the Alexandria database"}, "values": {"refractive_index_at_long_wavelengths": 3.39, "electronic_permittivity": 11.5, "refractive_index_at_589_nm": 2.99, "refractive_index_at_589_nm_by_polarisation": {"along b": 2.45, "at 31° from a": 2.97, "at 18° from c": 3.48}, "birefringence_at_long_wavelengths": 1.423, "birefringence_at_589_nm": 1.029, "abbe_number": null, "onset_of_direct_absorption_at_1_per_μm_eV": 0.83, "onset_above_band_gap_eV": 0.02, "onset_of_direct_absorption_at_10_per_μm_eV": 0.85, "direct_absorption_at_589_nm_per_μm": 4.4, "efficiency_of_an_ideal_solar_cell_0.5_μm_thick_by_direct_absorption_percent": 25.3}, "ground_state": {"method": "r²SCAN", "program": "dft", "energy_above_hull_meV_per_atom": 46, "magnetic_order": "antiferromagnetic"}, "notes_on_the_results": {"notes": ["Every transition is moved up by 0.49 eV, which makes the least direct gap 0.83 eV, as in HSE06. The band gap in HSE06 is 0.80 eV, and without phonons nothing is absorbed between the two.", "The transition across r²SCAN's least direct gap is weak: its Kane energy 2|p|²/m is 0.11 eV, as a mean over polarisations. The first transition at that point whose mean Kane energy is 1 eV or more lies 2.10 eV higher. But absorption is strong just above that gap, so the transition across the least direct gap doesn't describe the edge.", "Some polarisation reaches 1 per μm at 0.83 eV, and at 0.99 eV all of them do, a spread of 0.16 eV. The first polarisation lies along b and the last at 21° from a, 90° apart.", "Up to 8 eV, the mean ε₂, smoothed by 0.1 eV, has peaks of 9.9 at 0.9 eV and 6.6 at 4.1 eV.", "Light of 589 nm lies above the direct gap, so the index there is the real part of a complex one, which we haven't tested and which can change fast with the wavelength. The mean index rises by 0.6025 from 656 to 486 nm, for an Abbe number of 3.3, which doesn't count, since the crystal absorbs at or near those wavelengths.", "Sunlight (AM1.5G) offers 54.2 mA/cm² above the band gap of 0.80 eV, of which a film 500 nm thick on a mirror, with no reflection at its front, absorbs 52.9. With only the radiative loss of a perfect absorber with that gap, a film's efficiency would be 25.3%. That is as uncertain as the absorption near the edge.", "The shift exceeds the gap that it corrects, so the strength of the absorption near the edge is uncertain. Where that absorption is strong, the index is uncertain too, even at long wavelengths. In a magnet one shift for all transitions is crude, and those within an ion's own shell, which colour many such crystals, are missing. With Pa, spin–orbit coupling could lower the edge by anything from almost nothing to about 1.2 eV, and no value from this spectrum is corrected for that. If p, d or f levels of Pa form a band edge, spin–orbit coupling mixes them, which can brighten a weak or forbidden transition, though not one that parity forbids, and can shrink the spread between polarisations. r²SCAN misplaces the f levels of Pa, so the transitions from or to them are unreliable.", "The remaining notes are on the crystal's structure and ground state.", "The ground state's moments on protactinium are the spins alone, without the orbital moments that spin–orbit coupling brings. The real moments on protactinium, and their order, may be quite different, or they may vanish."]}, "run_times": {"this_property": ["HSE06 single point with band energies (24 atoms, 24 k-points, bands at 7 k-points, spin-polarised): 39 min on 16 vCPUs (Intel Xeon).", "HSE06 single point with band energies, 2 runs (24 atoms, 24 k-points, spin-polarised): 17 min (bands at 7 k-points) and 18 min (bands at 10 k-points) on 32 vCPUs (Intel Xeon).", "PBEsol+U single point, 2 runs (24 atoms, 6 k-points, spin-polarised): 52 to 62 s each on 4 vCPUs (Intel Xeon).", "PBEsol+U search for the lowest filling of the orbitals (24 atoms, 6 k-points, spin-polarised, light settings): 8.3 min on 4 vCPUs (Intel Xeon).", "r²SCAN single point with independent-particle optics, 2 runs (24 atoms, 80 k-points, spin-polarised): 66 s (1 k-point for the optics, 77 empty bands) and 91 min (137 empty bands, k·p interpolation between the k-points) on 16 vCPUs.", "Together these used 54 vCPU-hours."]}}